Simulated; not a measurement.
{"formula": "La2Ir4PdGe3", "space_group": "P-4m2", "property": "Bader charges", "method": {"name": "r²SCAN, with Bader's analysis of the density", "program": "our DFT code", "known_error": "In our tests on over 100 crystals, our DFT code's and VASP's mean charges of an element differed by 0.01 e in the median, and by about 0.3 e at most, in perchlorates, where our DFT code's match a calculation with all the electrons."}, "notes": ["Sites are numbered by element in the order of the structure's list, and are given only where an element's atoms differ by 0.05 e or more.", "A Bader charge is not an oxidation state: in a salt it's usually smaller, and in an alloy it also counts how the atoms share the space.", "Our own script averages the atoms' charges, and gives any maximum of the density on a bond between two like atoms of a non-metal or metalloid to those atoms.", "Electrons between the atoms, as in an electride, count as an atom's unless the density has a maximum there.", "The values leave out spin–orbit coupling."], "structure": {"cell": {"a": 4.211, "c": 10.601}, "sites": [["La", "2g", 0, 0.5, 0.2542], ["Ir", "1a", 0, 0, 0], ["Ir", "1b", 0.5, 0.5, 0], ["Ir", "2g", 0, 0.5, 0.6456], ["Pd", "1c", 0.5, 0.5, 0.5], ["Ge", "1d", 0, 0, 0.5], ["Ge", "2g", 0, 0.5, 0.8754]], "relaxed_in": "r²SCAN", "starting_structure": "a calculated one from the Alexandria database"}, "values": {"mean_charges_e": {"La": 1.65, "Ir": -0.97, "Pd": -0.29, "Ge": 0.29}, "charges_of_unlike_sites_e": {"Ir1": -0.85, "Ir2": -0.84, "Ir3": -1.09, "Ge1": 0.22, "Ge2": 0.32}, "mean_basin_volumes_Å3": {"La": 20.0, "Ir": 21.7, "Pd": 17.3, "Ge": 14.7}}, "ground_state": {"method": "r²SCAN", "program": "our DFT code", "energy_above_hull_meV_per_atom": 54, "magnetic_order": "none"}, "run_times": {"this_property": ["Our DFT code, r²SCAN single point with Bader charges (10 atoms, 486 k-points): 68 s on 4 vCPUs (AMD EPYC)."]}}